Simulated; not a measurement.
{"formula": "BaZn13", "space_group": "Fm-3c", "property": "surface energy and work function", "of": {"face": "(1 1 1)", "termination": "half a plane of Ba, with 3 Zn at 0.34 Å beneath it as cut"}, "method": {"name": "r²SCAN on a slab", "program": "dft", "known_error": "In our r²SCAN tests, work functions were 0.2 eV too low on average and up to 0.7 (37 faces of 16 crystals), and five elements' mean surface energies within 21% of measurement; compounds' are untested."}, "notes": ["The surface stress is rough: in our test on one face of a metal, it went from 0.8 to 1.9 N/m with the mesh and the thickness.", "The cut leaves half of one plane on each side, and a face that ends in a whole plane can have very different values.", "The cut breaks 46.6 Zn–Zn (2.62 to 2.91 Å) and 18.6 Ba–Zn (3.55 Å) bonds per nm², for the two new faces together.", "The slab is bare and stoichiometric. A learned potential (PET-OMat) chose its cut and starting positions, from which r²SCAN relaxed it. A reconstruction may have been missed, and no other thickness was tried."], "structure": {"cell": {"a": 12.192}, "sites": [["Ba", "8a", 0.25, 0.25, 0.25], ["Zn", "8b", 0, 0, 0], ["Zn", "96i", 0, 0.1194, 0.1786]], "relaxed_in": "r²SCAN", "starting_structure": "a calculated one from the Materials Project", "slab": {"atoms": 112, "thickness_A": 14.1, "surface_cell": {"a": 8.62, "b": 14.93, "gamma": 90.0}}}, "values": {"surface_energy_J_per_m2": 1.11, "work_function_eV": 3.36, "tensile_surface_stress_averaged_over_directions_N_per_m": 0.7, "outer_atoms_move_out_from_slab_middle_A": {"Ba": 0.02}}, "ground_state": {"method": "r²SCAN", "program": "dft", "energy_above_hull_meV_per_atom": 0, "magnetic_order": "none"}, "notes_on_the_results": {"notes": ["Another cut of this face gives 1.12 J/m², as the mean of its two sides."]}, "run_times": {"this_property": ["The learned potential PET-OMat, first guess at the structure, which DFT may not use (28 atoms): 12 s on 4 vCPUs (AMD EPYC).", "The learned potential PET-OMat, screening and relaxations of candidate slabs, 5 runs: from 67 s (at most 112 atoms, 1 face) to 3.0 min (at most 112 atoms, 6 faces) on 16 vCPUs (AMD EPYC), summing to 10 min.", "r²SCAN relaxation in a fixed cell, 6 runs (cell with vacuum): from 45 s (56 atoms, 25 k-points, 4 steps) to 4.3 min (112 atoms, 15 k-points, 4 steps) on 16 vCPUs (AMD EPYC), summing to 11 min.", "r²SCAN single point, 10 runs: from 56 s (56 atoms, 49 k-points, cell with vacuum) to 4.7 min (56 atoms, 280 k-points) on 16 vCPUs (AMD EPYC), summing to 21 min.", "Together these used 11 vCPU-hours.", "These runs were for 6 cuts of its faces together."]}}